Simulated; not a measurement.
{"formula": "Tl3Cu2F7", "space_group": "I4/mmm", "property": "altermagnetism and spin splitting", "method": {"name": "r²SCAN+U (U = 3 eV on Cu)", "program": "dft", "known_error": "Its classing of a given order agreed with a second analysis for all 137 antiferromagnets in our tests, so it is as sure as the calculated order and structure."}, "notes": ["The values leave out spin–orbit coupling.", "The remaining notes are on the crystal's structure and ground state.", "In our tests on five chlorides and bromides, the gap in r²SCAN with a U was up to 1.5 eV too narrow. We have tested no fluoride, whose gap may be several eV too narrow.", "r²SCAN+U can choose the wrong magnetic order, or give one to a crystal that really has none.", "Where Cu is beyond divalent, the gap and the moments can be false: r²SCAN with a U gave both to LaCuO₃, whose films are paramagnetic metals (Wang et al., arXiv:2504.07369, 2025)."], "structure": {"cell": {"a": 4.207, "c": 21.294}, "sites": [["Tl", "2a", 0, 0, 0], ["Tl", "4e", 0, 0, 0.1815], ["Cu", "4e", 0, 0, 0.4085], ["F", "2b", 0, 0, 0.5], ["F", "4e", 0, 0, 0.3207], ["F", "8g", 0, 0.5, 0.0926]], "relaxed_in": "r²SCAN+U (U = 3 eV on Cu)", "starting_structure": "a calculated one from the Alexandria database"}, "values": {"is_altermagnet": false, "largest_spin_moment_within_a_sphere_μB": 0.79}, "ground_state": {"method": "r²SCAN+U", "program": "dft", "energy_above_hull_meV_per_atom": 18, "magnetic_order": "antiferromagnetic"}, "notes_on_the_results": {"notes": ["In the calculated order, spins are opposed in all of the Cu–Cu pairs at 3.90 Å and in all at 4.21 Å. The real crystal's pattern can be another.", "It isn't an altermagnet, since a translation takes one spin's atoms to the other's, which makes the two spins' bands the same at every k-point. None of the orders that were searched is one."]}}